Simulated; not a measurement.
{"formula": "CaYNi", "space_group": "Cmcm", "property": "orbital make-up of the electronic states", "method": {"name": "r²SCAN, with Löwdin's projections of the states", "program": "our DFT code", "known_error": "In our tests on 61 crystals, our DFT code and VASP agreed within 0.05 eV on a centre and 1 point on a share nine times in ten, but another choice of orbitals often changes a share by 10 to 60% of itself, and typically moves a centre by 0.1 eV, or by 0.3 for an early metal's d and 0.7 for a metal's p."}, "notes": ["Our DFT code projects the states on free atoms' orbitals, made orthogonal by Löwdin's method, and our own script averages over energy, so counts and shares are approximate.", "A shell's centre is the mean energy of the middle 80% of its filled states, over all its element's atoms, and its marks are the means around their 10% and 90% points. Its count includes its share of the bonds, so a formally empty shell has one too.", "Energies are from the Fermi level, and states are counted down to −12 eV, or −17 for Y 4d. A shell may have gaps between its marks, so its centre is a mean and needn't be a level. Weight in a distant band can pull a mark far out, and the centre too.", "Densities of states are of both spins, and are converged to about 5%, except beside narrow peaks and in dips. Those at the Fermi level are averaged over about 0.1 eV, so beside a steep edge they take in its tail.", "The rest of the states lies in shells that aren't named, such as most elements' outer s, or in no orbital, as between the atoms. Most metals' empty p shells aren't projected on, so their neighbours' counts and shares take in part of that weight.", "The empty d shell of Ca is projected on for the shares, and not for the counts.", "The d shells of Ca and Y are wide enough to take in part of the neighbours' states, so their weight in the filled states and at the Fermi level can be too high."], "values": {"filled_shells": {"Y 4d": {"electrons_per_atom": 2.2, "centre_eV": -1.83, "lower_mark_eV": -3.5, "upper_mark_eV": -0.3}, "Ni 3d": {"electrons_per_atom": 8.9, "centre_eV": -1.9, "lower_mark_eV": -2.8, "upper_mark_eV": -1.0}}, "states_at_the_fermi_level_per_eV_per_atom": 0.71, "mean_states_per_eV_per_atom_in_ranges_from_the_fermi_level": {"−1.5 to 0 eV": 1.18, "−0.3 to 0 eV": 0.75, "0 to 0.3 eV": 0.8, "0 to 1.5 eV": 1.18}, "shares_at_the_fermi_level_percent": {"Y 4d": 40, "Ca 3d": 22, "Ni 3d": 14, "the rest": 24}, "states_at_the_fermi_level_per_eV_per_atom_of_its_element": {"Ca 3d": 0.47, "Y 4d": 0.85, "Ni 3d": 0.3}}, "structure": {"cell": {"a": 3.797, "b": 21.712, "c": 3.962}, "sites": [["Ca", "4c", 0, 0.1849, 0.25], ["Y", "4c", 0, 0.4327, 0.25], ["Ni", "4c", 0, 0.034, 0.25]], "relaxed_in": "r²SCAN", "starting_structure": "a calculated one from the Alexandria database"}, "ground_state": {"method": "r²SCAN", "program": "our DFT code", "energy_above_hull_meV_per_atom": 26, "magnetic_order": "none"}, "notes_on_the_results": {"notes": ["Within 1.5 eV of the Fermi level the density of states, per eV and atom and averaged over about 0.1 eV, is highest (2.81) at the lower end of that range. Within 1.5 eV of the Fermi level it is lowest (0.69) at −0.60 eV."]}, "run_times": {"this_property": ["Our DFT code, r²SCAN single point with density of states, 2 runs (6 atoms, 900 k-points, 5,508-point k-mesh for the density of states): 43 to 44 s each on 16 vCPUs (AMD EPYC).", "Of these, the runs added for the analysis of the shells (methods run: r²SCAN) used 12 vCPU-minutes.", "Of these, the runs added for the analysis of the Fermi level (methods run: r²SCAN) used 11 vCPU-minutes.", "A calculation may also rest on runs that weren't added for it."]}}